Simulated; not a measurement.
{"formula": "La6CoNiSn2", "space_group": "I4/mmm", "property": "plasma frequency and Fermi velocity", "method": {"name": "r²SCAN", "program": "The DFT code and BoltzTraP2 26.3.1", "known_error": "In our tests on 28 metals, its plasma frequencies missed the measured ones by 13% in the median and were mostly too high, most of all in the magnets Fe and FeSn, at 1.7 and 2.6 times the measured."}, "notes": ["BoltzTraP2 interpolated the bands from 163 irreducible k-points. The sums over the Fermi surface are at 300 K, without spin–orbit coupling. The plasma frequency is Drude's, unscreened. All electrons are taken to have one mean free path λ, which isn't calculated. Correlations that make electrons heavier are left out.", "The remaining notes are on the crystal's structure and ground state.", "r²SCAN puts the magnetic metals Cr, Fe and Co too low in energy beside many of their compounds, so one that has been made can seem unstable, most of all where that element is among its competing phases."], "structure": {"cell": {"a": 7.501, "c": 10.824}, "sites": [["La", "4e", 0, 0, 0.2672], ["La", "8h", 0.2373, 0.2373, 0], ["Co", "2a", 0, 0, 0], ["Ni", "2b", 0, 0, 0.5], ["Sn", "4d", 0, 0.5, 0.25]], "relaxed_in": "r²SCAN", "starting_structure": "a calculated one from the Alexandria database"}, "values": {"plasma_frequency_eV": 2.25, "rms_fermi_velocity_1e5_m_per_s": 3.51, "resistivity_times_mean_free_path_1e-16_ohm_m2": 35.6, "lowest_plasma_frequency_eV": 2.0, "highest_plasma_frequency_eV": 2.37, "resistivity_times_mean_free_path_along_best_axis_1e-16_ohm_m2": 32.4, "resistivity_times_mean_free_path_along_worst_axis_1e-16_ohm_m2": 44.6}, "ground_state": {"method": "r²SCAN", "program": "dft", "energy_above_hull_meV_per_atom": 53, "magnetic_order": "none"}, "notes_on_the_results": {"notes": ["The plasma frequency is 2.37 eV in the ab plane and 2.00 along c, with a root mean square of 2.25. On their own k-mesh, these sums have 0.48 states per eV and atom at the Fermi level.", "The resistivity times λ is 32.4 × 10⁻¹⁶ Ω m² in the ab plane and 44.6 along c, with a harmonic mean of 35.6."]}, "run_times": {"this_property": ["r²SCAN single point with band energies (10 atoms, 144 k-points, bands at 30 k-points): 19 s on 4 vCPUs (AMD EPYC).", "r²SCAN single point with band energies, 4 runs (10 atoms, 144 k-points): from 12 s (bands at 75 k-points) to 46 s (bands at 320 k-points) on 16 vCPUs, summing to 1.8 min.", "BoltzTraP2, band interpolation and Boltzmann transport, 3 runs (10 atoms, 5 bands): from 2 s (75 irreducible k-points) to 5 s (163 irreducible k-points) on 4 vCPUs (Intel Xeon), summing to 10 s.", "Together these used 31 vCPU-minutes."]}}